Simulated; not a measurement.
{"formula": "SrRhGe2Si", "space_group": "I4mm", "property": "plasma frequency and Fermi velocity", "method": {"name": "r²SCAN", "program": "The DFT code and BoltzTraP2 26.3.1", "known_error": "In our tests on 28 metals, its plasma frequencies missed the measured ones by 13% in the median and were mostly too high, most of all in the magnets Fe and FeSn, at 1.7 and 2.6 times the measured."}, "notes": ["BoltzTraP2 interpolated the bands from 180 irreducible k-points. The sums over the Fermi surface are at 300 K, without spin–orbit coupling. The plasma frequency is Drude's, unscreened. All electrons are taken to have one mean free path λ, which isn't calculated. Correlations that make electrons heavier are left out."], "values": {"plasma_frequency_eV": 4.49, "rms_fermi_velocity_1e5_m_per_s": 6.61, "resistivity_times_mean_free_path_1e-16_ohm_m2": 17.1, "lowest_plasma_frequency_eV": 4.19, "highest_plasma_frequency_eV": 5.03, "resistivity_times_mean_free_path_along_best_axis_1e-16_ohm_m2": 13.2, "resistivity_times_mean_free_path_along_worst_axis_1e-16_ohm_m2": 20.1}, "structure": {"cell": {"a": 4.423, "c": 9.934}, "sites": [["Sr", "2a", 0, 0, 0], ["Rh", "2a", 0, 0, 0.3584], ["Ge", "4b", 0, 0.5, 0.2463], ["Si", "2a", 0, 0, 0.5936]], "relaxed_in": "r²SCAN", "starting_structure": "a calculated one from the Open Quantum Materials Database"}, "ground_state": {"method": "r²SCAN", "program": "dft", "energy_above_hull_meV_per_atom": 88, "magnetic_order": "none"}, "notes_on_the_results": {"notes": ["The plasma frequency is 4.19 eV in the ab plane and 5.03 along c, with a root mean square of 4.49. On their own k-mesh, these sums have 0.34 states per eV and atom at the Fermi level.", "The resistivity times λ is 20.1 × 10⁻¹⁶ Ω m² in the ab plane and 13.2 along c, with a harmonic mean of 17.1."]}, "run_times": {"this_property": ["r²SCAN single point with band energies, 3 runs (5 atoms, 512 k-points): from 15 s (bands at 89 k-points) to 29 s (bands at 320 k-points) on 4 vCPUs (AMD EPYC), summing to 66 s.", "BoltzTraP2, band interpolation and Boltzmann transport, 2 runs (5 atoms, 4 bands): 8 s (89 irreducible k-points) and 8 s (180 irreducible k-points) on 4 vCPUs (Intel Xeon).", "Together these used 5.5 vCPU-minutes."]}}